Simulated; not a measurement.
{"formula": "La2Bi", "space_group": "I4/mmm", "property": "surface energy and work function", "of": {"face": "(1 1 0)", "terminations": ["La, with LaBi at 1.65 Å beneath it as cut", "LaBi, with La at 1.65 Å beneath it as cut"]}, "method": {"name": "r²SCAN+rVV10 on a slab", "program": "dft", "known_error": "In our r²SCAN tests on four faces of Fe and Ni, work functions were 0.25 to 1.0 eV too low, and Fe's mean surface energy matched measurement; other magnets' are untested."}, "notes": ["Those differ slightly, which adds to the error of any difference between the runs, and can by itself fail a check.", "The slab was started in the crystal's magnetic order, and no other was tried at the face.", "The surface stress is rough: in our test on one face of a metal, it went from 0.8 to 1.9 N/m with the mesh and the thickness.", "The cut breaks 13.0 La–Bi (3.40 to 3.46 Å) and 13.0 La–La (3.30 to 4.17 Å) bonds per nm², for the two new faces together.", "The slab's two sides differ, so its energy and stress are their means, and any pair of numbers is in the order of the terminations.", "The slab is bare and stoichiometric. A learned potential (PET-OMat) chose its cut and starting positions, from which r²SCAN+rVV10 relaxed it, with its middle held. A reconstruction may have been missed, and no other thickness was tried.", "The values leave out spin–orbit coupling."], "caution": "The crystal's structure or ground state is in some doubt; see the notes after the results.", "values": {"mean_surface_energy_J_per_m2": 0.93, "work_function_eV": [2.94, 3.33], "mean_tensile_surface_stress_averaged_over_directions_N_per_m": 0.8, "outer_atoms_move_out_from_slab_middle_A": [{"La": 0.0}, {"La": -0.16, "Bi": 0.04}]}, "structure": {"cell": {"a": 4.661, "c": 18.698}, "sites": [["La", "4c", 0, 0.5, 0], ["La", "4e", 0, 0, 0.1815], ["Bi", "4e", 0, 0, 0.3636]], "relaxed_in": "r²SCAN+rVV10", "starting_structure": "a calculated one from the Materials Project", "slab": {"atoms": 24, "thickness_A": 13.2, "surface_cell": {"a": 6.59, "b": 9.91, "gamma": 109.4}}}, "ground_state": {"method": "r²SCAN+rVV10", "program": "dft", "energy_above_hull_meV_per_atom": 0, "magnetic_order": "ferromagnetic"}, "notes_on_the_results": {"notes": ["Another cut of this face gives 0.93 J/m².", "The remaining notes are on the crystal's structure and ground state.", "DFT often gives a metal weak moments that the real one lacks, so this one's may not be real."]}, "run_times": {"this_property": ["The learned potential PET-OMat, first guess at the structure, which DFT may not use (6 atoms): 12 s on 4 vCPUs (AMD EPYC).", "The learned potential PET-OMat, screening and relaxations of candidate slabs, 3 runs (at most 96 atoms): from 40 s (1 face) to 2.4 min (12 faces) on 16 vCPUs, summing to 3.8 min.", "r²SCAN+rVV10 relaxation in a fixed cell, 6 runs (spin-polarised, cell with vacuum): from 38 s (12 atoms, 64 k-points, 5 steps) to 18 min (48 atoms, 12 k-points, 10 steps) on 16 vCPUs (AMD EPYC), summing to 50 min.", "r²SCAN+rVV10 single point, 10 runs (spin-polarised): from 41 s (12 atoms, 144 k-points, cell with vacuum) to 9.2 min (18 atoms, 72 k-points, cell with vacuum) on 16 vCPUs (AMD EPYC), summing to 36 min.", "r²SCAN+rVV10 relaxation in a fixed cell (18 atoms, 32 k-points, spin-polarised, cell with vacuum, 6 steps): 40 min on 16 vCPUs (AMD EPYC).", "r²SCAN+rVV10 single point, with its SCF unconverged (18 atoms, 72 k-points, spin-polarised, cell with vacuum): 26 min on 16 vCPUs (AMD EPYC).", "r²SCAN+rVV10 single point (18 atoms, 72 k-points, spin-polarised, cell with vacuum): 35 min on 32 vCPUs (AMD EPYC).", "Together these used 60 vCPU-hours.", "These runs were for 6 cuts of its faces together."]}}